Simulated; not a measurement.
{"formula": "TlFe2Br6Cl2", "space_group": "P-3", "property": "refractive index and optical absorption", "method": {"name": "r²SCAN+U+rVV10 by independent particles, moved to HSE06's gap, without excitons, local fields, phonons or spin–orbit coupling", "program": "dft", "known_error": "We have no test on magnets, and in our tests on 54 other crystals with direct gaps over 1.2 eV, it missed the refractive index measured below the gap by 3% on average."}, "notes": ["In a magnet one shift for all transitions is crude, and those within an ion's own shell, which colour many such crystals, are missing. Local fields would lower the index and the absorption most for light polarised perpendicular to its layers. In our tests on four layered semiconductors, that index less the one within the layers was 0.2 to 0.6 too high, so a large birefringence may be half the real one, and a small one many times too small or of the wrong sign.", "HSE06 can hold up moments and open a false gap in a compound that is really a metal, as many with one d electron or a mixed valence are.", "The onsets share the error of HSE06's gap. In our tests on 44 magnetic insulators of 3d metals, HSE06 missed the measured gap, mostly an edge of absorption, by 0.7 eV on average, and was usually too wide.", "The remaining notes are on the crystal's structure and ground state.", "In our tests on five chlorides and bromides, the gap in r²SCAN with a U was up to 1.5 eV too narrow.", "r²SCAN+U+rVV10 can choose the wrong magnetic order, or give one to a crystal that really has none."], "values": {"refractive_index_at_long_wavelengths": 2.15, "electronic_permittivity": 4.63, "refractive_index_at_589_nm": 3.0, "refractive_index_at_589_nm_by_polarisation": {"across c": 3.03, "along c": 2.94}, "birefringence_at_long_wavelengths": 0.006, "birefringence_at_589_nm": 0.088, "abbe_number": null, "onset_of_direct_absorption_at_1_per_μm_eV": 1.77, "onset_above_band_gap_eV": 0.99, "onset_of_direct_absorption_at_10_per_μm_eV": 2.13, "direct_absorption_at_589_nm_per_μm": 7.7, "efficiency_of_an_ideal_solar_cell_0.5_μm_thick_by_direct_absorption_percent": 8.9}, "structure": {"cell": {"a": 6.777, "c": 9.433}, "sites": [["Tl", "1a", 0, 0, 0], ["Fe", "2d", "1/3", "2/3", 0.2698], ["Br", "6g", -0.0064, 0.3477, 0.1832], ["Cl", "2d", "1/3", "2/3", 0.4968]], "relaxed_in": "r²SCAN+U+rVV10 (U = 2.5 eV on Fe)", "starting_structure": "a calculated one from the Alexandria database"}, "ground_state": {"method": "r²SCAN+U+rVV10", "program": "dft", "energy_above_hull_meV_per_atom": 107, "magnetic_order": "ferromagnetic"}, "notes_on_the_results": {"notes": ["Every transition is moved up by 0.62 eV, which makes the least direct gap 1.75 eV, as in HSE06. The band gap in HSE06 is 0.79 eV, and without a phonon or the flip of a spin nothing is absorbed between the two.", "The transition across r²SCAN+U+rVV10's least direct gap, at Γ, is allowed: its Kane energy 2|p|²/m is 2.62 eV, as a mean over polarisations (2.6 across c and 2.7 along c). That is summed over the 3 transitions within about 0.03 eV of the lowest.", "The polarisations' onsets lie close together: their spread, from where one reaches 1 per μm to where all do, is 0.02 eV.", "Up to 9 eV, the mean ε₂, smoothed by 0.1 eV, has 5 peaks, of which the lowest in energy and the most prominent are 5.5 at 2.2 eV, 4.9 at 3.6 eV, 2.5 at 6.6 eV and 2.7 at 7.5 eV.", "Light of 589 nm lies above the direct gap, so the index there is the real part of a complex one, which we haven't tested and which can change fast with the wavelength. The mean index doesn't rise from 656 nm to 486, where it is 2.71 and 1.90, so it has no Abbe number.", "Sunlight (AM1.5G) offers 55.3 mA/cm² above the band gap of 0.79 eV, of which a film 500 nm thick on a mirror, with no reflection at its front, absorbs 20.3 by direct transitions. With only the radiative loss of a perfect absorber with that gap, a film's efficiency would be 8.9%."]}, "run_times": {"this_property": ["HSE06 single point with band energies, 2 runs (11 atoms, 18 k-points, bands at 5 k-points, spin-polarised): 19 to 36 s each on 16 vCPUs.", "PBEsol+U single point, 2 runs (11 atoms, 9 k-points, spin-polarised): 6 to 9 s each on 4 vCPUs (Intel Xeon).", "PBEsol+U search for the lowest filling of the orbitals (11 atoms, 9 k-points, spin-polarised, light settings): 22 s on 4 vCPUs (Intel Xeon).", "r²SCAN+U+rVV10 single point with independent-particle optics (11 atoms, 150 k-points, 75-point k-mesh for the optics, 130 bands, k·p interpolation between the k-points, spin-polarised): 18 s on 16 vCPUs (AMD EPYC).", "r²SCAN+U+rVV10 single point with independent-particle optics (11 atoms, 150 k-points, 1 k-point for the optics, 29 empty bands, spin-polarised): 20 s on 16 vCPUs (AMD EPYC).", "Together these used 27 vCPU-minutes."]}}